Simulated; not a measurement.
{"formula": "NiCoFeF6", "space_group": "P4_2nm", "property": "refractive index and optical absorption", "method": {"name": "r²SCAN+U by independent particles, moved to HSE06's gap, without excitons, local fields, phonons or spin–orbit coupling", "program": "dft", "known_error": "We have no test on magnets, and in our tests on 54 other crystals with direct gaps over 1.2 eV, it missed the refractive index measured below the gap by 3% on average."}, "notes": ["In a magnet one shift for all transitions is crude, and those within an ion's own shell, which colour many such crystals, are missing.", "The onsets share the error of HSE06's gap. In our tests on 44 magnetic insulators of 3d metals, HSE06 missed the measured gap, mostly an edge of absorption, by 0.7 eV on average, and was usually too wide.", "The remaining notes are on the crystal's structure and ground state.", "In our tests on five chlorides and bromides, the gap in r²SCAN with a U was up to 1.5 eV too narrow. We have tested no fluoride, whose gap may be several eV too narrow.", "r²SCAN+U can choose the wrong magnetic order, or give one to a crystal that really has none."], "caution": "Some of these results are doubtful; see the notes after them.", "structure": {"cell": {"a": 4.689, "c": 9.555}, "sites": [["Ni", "2a", 0, 0, 0], ["Co", "2a", 0, 0, 0.334], ["Fe", "2a", 0, 0, 0.6667], ["F", "4c", 0.1951, 0.1951, 0.1642], ["F", "4c", 0.1971, 0.1971, 0.839], ["F", "4c", 0.2001, 0.2001, 0.4974]], "relaxed_in": "r²SCAN+U (U = 2.4 eV on Ni, 2.3 eV on Co and 2.5 eV on Fe)", "starting_structure": "a calculated one from the Alexandria database"}, "values": {"refractive_index_at_long_wavelengths": 1.55, "electronic_permittivity": 2.41, "refractive_index_at_589_nm": 1.57, "refractive_index_at_589_nm_by_polarisation": {"across c": 1.56, "along c": 1.58}, "birefringence_at_long_wavelengths": 0.018, "birefringence_at_589_nm": 0.019, "abbe_number": 58, "onset_of_direct_absorption_at_1_per_μm_eV": 4.01, "onset_above_band_gap_eV": 0.41, "onset_of_direct_absorption_at_10_per_μm_eV": 6.16, "direct_absorption_at_589_nm_per_μm": 0, "efficiency_of_an_ideal_solar_cell_0.5_μm_thick_by_direct_absorption_percent": 0.1}, "ground_state": {"method": "r²SCAN+U", "program": "dft", "energy_above_hull_meV_per_atom": 3, "magnetic_order": "antiferromagnetic"}, "notes_on_the_results": {"notes": ["Every transition is moved up by 0.92 eV, which makes the least direct gap 3.60 eV, as in HSE06. That is also its band gap.", "The transition across r²SCAN+U's least direct gap, at M, is forbidden or nearly so: its Kane energy 2|p|²/m is under 0.01 eV. No transition at that point up to 3.0 eV higher has a mean Kane energy of 1 eV.", "Direct absorption that is under 1 per μm, but can still matter in a thick piece, begins at the least direct gap of 3.60 eV.", "Some polarisation reaches 1 per μm at 3.94 eV, but from 4.80 to 5.34 eV none does, and only at 5.37 eV do they all. By axis, it is first reached at 5.34 eV across c and 3.94 eV along c. In between, the strongest absorption falls back to 0.02 per μm, at 4.26 eV.", "Up to 11 eV, the mean ε₂, smoothed, has peaks of 0.55 at 6.2 eV, 1.8 at 9.6 eV and 1.7 at 10.2 eV.", "A weaker band lies below the main absorption, and the onset at 1 per μm may be either's."]}, "run_times": {"this_property": ["HSE06 single point with band energies (18 atoms, 75 k-points, bands at 6 k-points, spin-polarised): 2.2 min on 16 vCPUs (AMD EPYC).", "r²SCAN+U single point with independent-particle optics, 2 runs (18 atoms, 192 k-points, spin-polarised): 76 s (1 k-point for the optics, 57 empty bands) and 13 min (79 empty bands) on 16 vCPUs (AMD EPYC).", "Together these used 4.5 vCPU-hours."]}}